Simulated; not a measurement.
{"formula": "TaNb4Pt", "space_group": "P2_1/m", "property": "Bader charges", "method": {"name": "r²SCAN, with Bader's analysis of the density", "program": "our DFT code", "known_error": "In our tests on over 100 crystals, our DFT code's and VASP's mean charges of an element differed by 0.01 e in the median, and by about 0.3 e at most, in perchlorates, where our DFT code's match a calculation with all the electrons."}, "notes": ["Sites are numbered by element in the order of the structure's list, and are given only where an element's atoms differ by 0.05 e or more.", "A Bader charge is not an oxidation state: in a salt it's usually smaller, and in an alloy it also counts how the atoms share the space.", "Our own script averages the atoms' charges, and gives any maximum of the density on a bond between two like atoms of a non-metal or metalloid to those atoms.", "Electrons between the atoms, as in an electride, count as an atom's unless the density has a maximum there.", "The values leave out spin–orbit coupling."], "structure": {"cell": {"a": 2.797, "b": 9.334, "c": 7.974, "beta": 90.02}, "sites": [["Ta", "2e", 0.0133, 0.25, 0.4944], ["Nb", "2a", 0, 0, 0], ["Nb", "2e", 0.3344, 0.25, 0.8357], ["Nb", "4f", 0.3343, 0.504, 0.3334], ["Pt", "2e", 0.6716, 0.25, 0.1688]], "relaxed_in": "r²SCAN", "starting_structure": "a calculated one from the Alexandria database"}, "values": {"mean_charges_e": {"Ta": 0.13, "Nb": 0.33, "Pt": -1.46}, "charges_of_unlike_sites_e": {"Nb1": 0.43, "Nb2": 0.29, "Nb3": 0.3}, "mean_basin_volumes_Å3": {"Ta": 17.5, "Nb": 16.3, "Pt": 21.5}}, "ground_state": {"method": "r²SCAN", "program": "our DFT code", "energy_above_hull_meV_per_atom": 92, "magnetic_order": "none"}, "run_times": {"this_property": ["Our DFT code, r²SCAN single point with Bader charges (12 atoms, 416 k-points): 18 s on 16 vCPUs (AMD EPYC)."]}}